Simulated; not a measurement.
{"formula": "W2Rh5Pt5", "space_group": "C2/m", "property": "optical response and colour of a metal", "method": {"name": "r²SCAN", "program": "dft", "known_error": "In our tests on 21 metals, its reflectance near 633 nm missed the measured one by 4 percentage points in the median, but by 19 to 28 in copper, TiN and AuAl₂, and in an earlier test by 38 in VN."}, "notes": ["The spectrum is that of independent particles, without local fields or spin–orbit coupling. The free electrons' damping isn't calculated, but taken as 0.1 eV. The transitions between bands are smeared by 0.1 eV, and their lifetimes, which would smooth peaks and dips, are left out.", "A reflectance is a flat surface's at normal incidence, and the colour is that of its mirror reflection in daylight. They and ε are means over polarisations. The film is free-standing and has that mean ε, and the sunlight is AM1.5G. The sphere is far smaller than the wavelength, and a value for a range is a mean over photon energy.", "The lowest plasmon is taken as the first energy at which ε₁ rises through zero with an ε₂ under 2, or under 5 if that zero is sharp."], "structure": {"cell": {"a": 11.564, "b": 3.874, "c": 8.697, "beta": 115.8}, "sites": [["W", "4i", 0.0881, 0, 0.7513], ["Rh", "2a", 0, 0, 0], ["Rh", "4i", 0.1629, 0, 0.4982], ["Rh", "4i", 0.2609, 0, 0.256], ["Pt", "2d", 0, 0.5, 0.5], ["Pt", "4i", 0.3342, 0, 0.999], ["Pt", "4i", 0.4201, 0, 0.7488]], "relaxed_in": "r²SCAN", "starting_structure": "a calculated one from the Alexandria database"}, "values": {"unscreened_plasma_energy_of_free_electrons_eV": 3.41, "least_unscreened_plasma_energy_over_polarisations_eV": 2.99, "polarisation_of_plasmon_and_onset": "in the direction in which the crystal conducts best", "lowest_plasmon_eV": null, "interband_onset_eV": null, "reflectance_percent": {"450 nm": 69, "550 nm": 70, "633 nm": 70, "650 nm": 69}, "permittivity_at_633_nm": {"ε1": -8.2, "ε2": 49}, "interband_ε2": {"0.5 eV": 145, "0.75 eV": 88, "1 eV": 69, "1.25 eV": 65, "1.5 eV": 56, "2 eV": 47, "3 eV": 25, "5 eV": 6.4}, "plasmonic_quality_−ε1/ε2_at_633_nm": 0.17, "colour_CIELAB": {"L*": 87, "a*": 0, "b*": 0, "C*": 1}, "sunlight_absorbed_by_an_opaque_piece_percent": 29, "daylight_through_a_10_nm_film_percent": 8, "width_of_hyperbolic_range_eV": 0.0, "absorption_of_a_small_sphere_in_water_um2_per_um3": {"400 to 700 nm": 7.1, "700 to 1350 nm": 2.4}, "mean_interband_ε2_from_800_to_2500_nm": 78}, "ground_state": {"method": "r²SCAN", "program": "dft", "energy_above_hull_meV_per_atom": 12, "magnetic_order": "none"}, "notes_on_the_results": {"notes": ["The free electrons' plasma energy is 3.41 eV (3.8 along b, 3.4 along c and 3.0 perpendicular to the bc plane). The plasmon is given for light polarised in the direction in which the crystal conducts best. That polarisation's ε₁ first rises through zero at 0.95 eV, but with an ε₂ of 62 that is too damped to count as a plasmon. That polarisation has no plasmon up to 24 eV.", "For light polarised in the direction in which the crystal conducts best, the ε₂ of the transitions between bands is already over 1 at 0.3 eV, the lowest energy that is looked at, so no onset is given.", "The absorption of a small sphere of it in water has no strong, clear peak between 0.5 and 5 eV, but rises to 64 μm² per μm³ by 5 eV. The sphere's plasmon needs ε₁ near −3.5 and a small ε₂.", "From 0.39 eV to 1.89 eV, ε₁ is negative for one polarisation and positive for another. But to count as hyperbolic it has to be larger in size than ε₂ in both, and no such range is 0.05 eV wide. Within that stretch it comes nearest at 1.20 eV, where ε is −15 + 73i nearly perpendicular to the ab plane and 11 + 64i at 3° from a."]}, "run_times": {"this_property": ["r²SCAN single point with independent-particle optics (12 atoms, 400 k-points, 217 bands, k·p interpolation between the k-points): 2.0 min on 16 vCPUs (AMD EPYC)."]}}